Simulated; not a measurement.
{"series": "A molecule parts over two of the surface's atoms (the etchant: HF; the surface: GaN(10-10), with one OH on each top Ga and one H on each top N; the atoms to which its halves are drawn: Ga and NH)", "what_changes": "the proton's relay", "about": "These values are gathered from the members' own records, and the series may have further members that aren't given here. A pair of members is compared in the methods that have both. The methods disagree on it if two put it in opposite orders, each by more than any stated margin, and it's otherwise too close to tell if one is within that margin. Signs are counted likewise. A percentage is null where the mean size is within the margin. Agreement between methods doesn't show that they're right.", "quantities": [{"quantity": "the adsorption energy, in eV", "methods_and_checks": ["Plane-wave PAW DFT on slabs in VASP 6.6.1, with no zero-point terms. A learned potential proposed the structures, r²SCAN+rVV10 converged them, and any other method is a single point on those. This sort of step hasn't been checked against measurements. Where 17 saddles from the same search were set against experiments, mostly for small molecules on silicon and metals, r²SCAN+rVV10's energy from the gas was off by 0.38 eV on average (70% of their mean size), and too low in 16. These checks, and any counts of repeated searches, are from calculations in our DFT code, another code. The quickest 26 of 28 steps that were searched afresh in both codes had the same sort of outcome, though in one a search found only a part of the path. Their r²SCAN+rVV10 barriers and other energies differed by a mean 0.018 eV (under 2%), and by at most 0.05 eV but for two reaction energies (0.13 and 0.28 eV), whose searches probably found different products. The other 2 weren't compared. RPBE has no dispersion term, so can put a state that dispersion binds, as it does a large adsorbed molecule, far too high. The methods' agreement is therefore also counted without it."]}, {"quantity": "the reaction energy, in eV", "methods_and_checks": ["Plane-wave PAW DFT on slabs in VASP 6.6.1, with no zero-point terms. A learned potential proposed the structures, r²SCAN+rVV10 converged them, and any other method is a single point on those. This sort of step hasn't been checked against measurements. Where 17 saddles from the same search were set against experiments, mostly for small molecules on silicon and metals, r²SCAN+rVV10's energy from the gas was off by 0.38 eV on average (70% of their mean size), and too low in 16. These checks, and any counts of repeated searches, are from calculations in our DFT code, another code. The quickest 26 of 28 steps that were searched afresh in both codes had the same sort of outcome, though in one a search found only a part of the path. Their r²SCAN+rVV10 barriers and other energies differed by a mean 0.018 eV (under 2%), and by at most 0.05 eV but for two reaction energies (0.13 and 0.28 eV), whose searches probably found different products. The other 2 weren't compared. RPBE has no dispersion term, so can put a state that dispersion binds, as it does a large adsorbed molecule, far too high. The methods' agreement is therefore also counted without it. A relay comes back unchanged, so it can't change this energy. Any differences here only show which forms of the surface and the product each case's search found."], "members": [{"member": "HF", "note": "On its path the second molecule reacts by itself, and relays no proton, and the first only takes its place afterwards.", "r²SCAN+rVV10": 0.64, "HSE06-D3(BJ)": 0.84, "rev-vdW-DF2": 0.8, "RPBE": 1.34}, {"member": "H₂O", "note": "Other bonds changed too, so its value isn't this step's."}, {"member": "NH₃", "note": "Other bonds changed too, so its value isn't this step's."}, {"member": "none", "note": "Its path ends as F (on 1 Ga) + *NH–H. ", "r²SCAN+rVV10": 0.64, "HSE06-D3(BJ)": 0.84, "rev-vdW-DF2": 0.8, "RPBE": 1.36}], "agreement": {"margin": 0.03, "all methods but RPBE": {"on_each_member's_sign": {"agree": 2, "disagree": 0}, "on_each_pair's_order": {"agree": 0, "disagree": 0, "too_close_to_tell": 1}}, "all methods": {"on_each_member's_sign": {"agree": 2, "disagree": 0}, "on_each_pair's_order": {"agree": 0, "disagree": 0, "too_close_to_tell": 1}}, "HSE06-D3(BJ) against r²SCAN+rVV10": {"on_each_member's_sign": {"agree": 2, "disagree": 0}, "on_each_pair's_order": {"agree": 0, "disagree": 0, "too_close_to_tell": 1}, "mean_difference": 0.2, "mean_absolute_difference_as_percent_of_the_mean_size": 31.2, "mean_absolute_difference_in_changes_between_members_as_percent_of_their_mean_size": null}, "rev-vdW-DF2 against r²SCAN+rVV10": {"on_each_member's_sign": {"agree": 2, "disagree": 0}, "on_each_pair's_order": {"agree": 0, "disagree": 0, "too_close_to_tell": 1}, "mean_difference": 0.16, "mean_absolute_difference_as_percent_of_the_mean_size": 25.0, "mean_absolute_difference_in_changes_between_members_as_percent_of_their_mean_size": null}, "RPBE against r²SCAN+rVV10": {"on_each_member's_sign": {"agree": 2, "disagree": 0}, "on_each_pair's_order": {"agree": 0, "disagree": 0, "too_close_to_tell": 1}, "mean_difference": 0.71, "mean_absolute_difference_as_percent_of_the_mean_size": 110.9, "mean_absolute_difference_in_changes_between_members_as_percent_of_their_mean_size": null}}}]}